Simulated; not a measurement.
{"formula": "Sr2MnPt3Sb4", "space_group": "P-4m2", "property": "relaxed structure and formation energy", "method": {"name": "r²SCAN", "program": "our DFT code", "known_error": "On magnetic metals in our tests, it missed measured formation enthalpies by 0.08 eV per atom and volumes by 2% on average. Its competing phases and elements may have used any of our builds. Put on one zero, their energies agreed within 0.13 meV per atom in nine of ten, but about one magnetic run in fifty ended in another state."}, "notes": ["A learned potential took the relaxation's first steps, and DFT finished it. No distortion of lower symmetry was looked for, except any that an order of spins or orbitals brings, so the crystal may be unstable against one.", "The values with spin–orbit coupling rest on a further run, with no atom moved and the spins started along c. All the others leave it out. In our tests on six compounds, our DFT code and VASP differed by 0.01 eV per atom on average in the coupling's effect on the formation energy.", "The hull is built from a list of measured and predicted phases of these elements, in the same method. Most of those were relaxed by a learned potential and then loosely by DFT, which in a few left the potential's cell as it was.", "In our tests the cohesive energies of 22 transition metals missed by 0.4 eV per atom on average, and a compound carries its elements' errors in proportion.", "The states at the Fermi level are averaged over about 0.1 eV.", "A label such as Pt1 counts that element's sites, in the structure's order.", "Our list of phases has no other structure of this formula, so none was compared.", "r²SCAN can give a metal moments that are too large, or that the real one lacks, and can choose the wrong order."], "values": {"formation_energy_eV_per_atom": -0.815, "energy_above_hull_meV_per_atom": 57, "cohesive_energy_eV_per_atom": 4.22, "band_gap_eV": 0.0, "states_at_fermi_level_per_eV_per_atom": 0.31, "unenhanced_sommerfeld_coefficient_mJ_per_K2_per_mol_of_atoms": 0.73, "density_g_per_cm3": 9.15, "volume_Å3_per_atom": 23.63, "magnetic_order": "ferromagnetic", "kind_of_order_is_decided_in_this_method": true, "net_moment_μB_per_formula_unit": 4.14, "formation_energy_with_spin_orbit_eV_per_atom": -0.792, "band_gap_with_spin_orbit_eV": 0.0, "states_at_fermi_level_with_spin_orbit_per_eV_per_atom": 0.31, "dimensions_of_bonding": 3, "is_polar": false, "nearest_neighbours_Å": {"Pt–Sb": 2.67, "Mn–Sb": 2.75, "Sr–Sb": 3.51}, "neighbours": {"Sr": "8 Sb (4 at 3.51 and 4 at 3.61 Å), 6 Pt (4 at 3.56 and 2 at 3.59 Å) and 2 Mn at 3.59 Å [1 more Sb at 4.21 Å]", "Mn": "4 Sb at 2.75 Å, 4 Pt at 3.28 Å and 4 Sr at 3.59 Å", "Pt1": "4 Sb at 2.75 Å, 4 Mn at 3.28 Å and 4 Sr at 3.59 Å", "Pt2": "5 Sb (1 at 2.67 and 4 at 2.69 Å) and 4 Sr at 3.56 Å", "Sb1 and Sb2": "4 Pt at 2.69 Å, 4 Sb at 3.28 Å and 4 Sr at 3.61 Å [distorted cuboctahedron]", "Sb3": "3 Pt (1 at 2.67 and 2 at 2.75 Å), 2 Mn at 2.75 Å and 4 Sr at 3.51 Å"}, "lowest_mixture_of_other_formulas": [{"formula": "PtSb2", "space_group": "Pa-3", "share_of_atoms": 0.3, "formation_energy_eV_per_atom": -0.53, "structure_is_from": "the Materials Project"}, {"formula": "SrPtSb", "space_group": "I4_1md", "share_of_atoms": 0.3, "formation_energy_eV_per_atom": -1.09, "structure_is_from": "Alexandria"}, {"formula": "SrSb", "space_group": "P-62m", "share_of_atoms": 0.2, "formation_energy_eV_per_atom": -1.17, "structure_is_by_analogy": true}, {"formula": "MnPt", "space_group": "P4/mmm", "share_of_atoms": 0.2, "formation_energy_eV_per_atom": -0.76, "structure_is_from": "the Materials Project"}], "energy_above_that_mixture_meV_per_atom": 57}, "structure": {"cell": {"a": 4.632, "c": 11.015}, "sites": [["Sr", "2g", 0, 0.5, 0.2485], ["Mn", "1a", 0, 0, 0], ["Pt", "1b", 0.5, 0.5, 0], ["Pt", "2g", 0, 0.5, 0.6237], ["Sb", "1c", 0.5, 0.5, 0.5], ["Sb", "1d", 0, 0, 0.5], ["Sb", "2g", 0, 0.5, 0.866]], "relaxed_in": "r²SCAN", "before_relaxation": {"source": "a calculated one from the Alexandria database", "space_group": "P-4m2", "cell": {"a": 4.635, "c": 11.14}, "sites": [["Sr", "2g", 0, 0.5, 0.2452], ["Mn", "1a", 0, 0, 0], ["Pt", "1b", 0.5, 0.5, 0], ["Pt", "2g", 0, 0.5, 0.6287], ["Sb", "1c", 0.5, 0.5, 0.5], ["Sb", "1d", 0, 0, 0.5], ["Sb", "2g", 0, 0.5, 0.8685]]}}, "notes_on_the_results": {"notes": ["The formation energy is relative to fcc Sr (ferromagnetic in r²SCAN, unlike the real metal; the moments lower that metal by about 8 meV per Sr atom), antiferromagnetic δ-Mn (lower in r²SCAN than its usual form), fcc Pt and rhombohedral Sb."]}, "run_times": {"relaxation_and_ground_state": ["The learned potential PET-OMat, first guess at the structure, which DFT may not use (10 atoms): 10 s on 4 vCPUs (AMD EPYC).", "Our DFT code, r²SCAN single point, 5 runs (10 atoms, spin-polarised): from 19 s (75 k-points) to 25 s (216 k-points, light settings) on 4 vCPUs (AMD EPYC), summing to 1.9 min.", "Our DFT code, r²SCAN single point, 10 runs (spin-polarised): from 17 s (10 atoms, 384 k-points) to 3.1 min (40 atoms, 128 k-points) on 16 vCPUs (AMD EPYC), summing to 8.5 min.", "Our DFT code, r²SCAN relaxation, 2 runs (spin-polarised, 5 steps): 20 s (10 atoms, 192 k-points) and 2.1 min (40 atoms, 42 k-points) on 16 vCPUs (AMD EPYC).", "Our DFT code, r²SCAN single point with band energies (10 atoms, 512 k-points, bands at 111 k-points, spin-polarised): 35 s on 16 vCPUs (AMD EPYC).", "Our DFT code, r²SCAN single point with density of states (10 atoms, 147 k-points, 1,176-point k-mesh for the density of states, spin-polarised): 26 s on 16 vCPUs (AMD EPYC).", "Our DFT code, r²SCAN+SOC single point with density of states (10 atoms, 147 k-points, 1,176-point k-mesh for the density of states): 72 s on 16 vCPUs (AMD EPYC).", "Together these used 3.6 vCPU-hours."]}}